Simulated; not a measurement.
{"subject": "A step of wet etching: the Al–N bond of AlCl₂(H₂O)–NH₂, attacked in water by HCl, with 3 further water molecules", "context": "The cluster is a free molecule that stands for one site of AlN, with no lattice to hold it. A metal starts with at most four neighbours here, fewer than it has in many solids, and so may react far more easily than its film. Its levels include its uptake of water, which is taken to be fast, so they aren't like for like with a nonmetal's. It can take up only the case's own few waters, which it shares with any second metal, so it may still have too few. The etchant is met in hydrochloric acid and the SC-2 clean. Clusters and etchants are crossed systematically, so this needn't be a workable etch, and one step's rate isn't a film's etch rate.", "cluster_smiles": "[OH2]->[Al:1]([Cl])([Cl])[NH2:2]", "etchant_smiles": "[ClH:3]", "numbered_atoms": "1 is the centre, 2 leaves it, and 3 or an atom like it attacks. Protons on N, O, S and halogens are free to move, so the names are of the starting forms.", "total_charge": 0, "method": {"search": "A learned potential (OrbMol-v2), with a correction for the solvent that we fitted to DFT, searched at random for the complexes, intermediates and saddles, with protons passing directly or by way of the other molecules. It kept only paths on which the named etchant breaks the named bond, though a water may bind the centre too, and which leave the cluster's other bonds whole. So an attack by another of the molecules, on another bond or on a capping group may be faster. Most of that search ran on a quicker network that we taught to copy the potential, which then refined the lowest. A second search tried more of the waters on each metal, and other ways of sharing them and their protons, at the minima and saddles of the likelier paths, and a third did so again at those that then seemed to decide the barrier. DFT converged those that seemed clearly lower, and ωB97M-V chose among them. B3LYP-D4 binds each of a metal's ligands about 10 kJ/mol more weakly than ωB97M-V. That, and its liking for H₃O⁺, were then allowed for in choosing those forms, the paths and the side wells. All structures are closed shells, so no path by way of radicals, or of the solid's own electrons and holes, was searched.", "structures_and_vibrations": "B3LYP-D4 in PySCF, in a C-PCM continuum of water with SMD's radii (but at least 2 Å for metals), then converged the lowest candidates, followed each saddle downhill to both its ends by relaxations in short steps, and gave the vibrations, by differences of its forces. Its basis is def2-SVP on H to F, and def2-TZVP on heavier atoms without the main groups' f functions, with diffuse functions on N, chalcogens and halogens. Every structure, vibration and energy here is from DFT or beyond. ", "energies": "Final energies are single points by PySCF, in the def2-TZVPD basis with density fitting, in SMD's continuum of water at 25 °C, with SMD18's radii for Br and I and at least 2 Å for each metal. Elements past Kr have def2's scalar-relativistic core potentials, and there is no other relativity, no spin–orbit coupling and no counterpoise correction. The second continuum is C-PCM, with 1.2 times the van der Waals radii (1.32 Å for H, and at least 2.4 Å for metals) and no surface tensions. The values in a vacuum are on the same structures. There most ions with two or more negative charges don't bind their last electrons, which only the basis holds in. CCSD(T) is a composite estimate of its basis limit in a vacuum, with ωB97M-V's solvation energy added: Hartree–Fock in quadruple zeta, MP2's correlation extrapolated from triple and quadruple zeta (both by PySCF), and Psi4's DLPNO-CCSD(T) less its local MP2 in triple zeta, with its normal cut-offs, but for a tight one on pairs and looser ones on triples. The bases are jun-cc-pV(n+d)Z for H, B to F and Al to Cl, cc-pwCVnZ for the d block, and aug-cc-pwCVnZ less its highest diffuse shell for the heavier p block, with core potentials from Cu on. The d block's outer cores and the heavier p block's d shells are correlated, and other cores are frozen. On 14 small reactions of ours, the local approximation was 0.014 eV (0.6% of their mean size) from canonical CCSD(T) on average, and at most 0.04 eV (3%), and bound every complex a little too weakly.", "charges_and_bond_orders": "Charges, Wiberg's bond orders (both in intrinsic atomic orbitals) and frontier levels are ωB97M-V's in SMD. Atoms are numbered by their lines in that point's own structure, and angles are in degrees.", "free_energies": "A free energy adds to each method's energy the zero-point and thermal terms of a rigid rotor and harmonic oscillator, with Grimme's free-rotor entropy for soft modes, at 1 mol/L. Each state is the lowest arrangement that was found for it, with no symmetry number or entropy of conformers, so values are for one bond. Changes of conformer and of hydrogen bonds, the moves of protons away from an intermediate's centre or within the reactants' and products' complexes, and a metal's uptake of water are all taken to be fast.", "barriers_and_rates": "The barrier is the largest rise in free energy along the path, from the separate reactants, their complex, or any intermediate that is reached before that rise's top. B3LYP-D4, with estimated thermal terms, judges which minima off the path are so reached. But where such a minimum seemed deep enough to raise the barrier, and its way in lay within about 30 kJ/mol of that top, ωB97M-V at 25 °C settles it for all methods. Every method's barrier is along the path that is lowest by ωB97M-V, which needn't be its own lowest. Rates are Eyring's, with no tunnelling or recrossing. The continuum is that of pure water at 25 °C at every temperature, which is a rough stand-in for a hot or concentrated bath, and its own entropy is counted in the energy. Bringing molecules together costs a gas's entropy here, so a barrier from the separate reactants probably grows too fast with temperature, by roughly 15 kJ/mol in 100 K, and these rates give no reliable activation energy."}, "known_errors": "These calculations missed their check against measurements, in every method. On 31 measured rates of molecules in water, ωB97M-V's barriers are 13 kJ/mol (17%) off on average, which is over a hundredfold in rate. It orders 49 of 53 clearly different pairs of molecules' rates rightly, but its differences are about as far off as the measured ones are large. Against 19 etch rates of Si, Ge and their compounds, each taken as one site's barrier, it's 27 kJ/mol (30%) off, and orders only 16 of 21 clear pairs rightly, so it doesn't predict selectivities. Its 22 activation energies are 30 kJ/mol (51%) too low on average. No molecule tested an oxidation, fluoride's attack on Si, or any bond of Si or Ge but Si–O, and nothing tested HfO₂, ZrO₂, a low-k film or any III–V compound but AlN. For metals, ωB97M-V's barriers are 15 kJ/mol (29%) too low on average for eight exchanges on dissolved Al and Ga. Against nine etch rates of metals' oxides they are 44 (54%) too low, and order only 8 of 14 clear pairs rightly. In our own tests, three new searches in place of the one, with an earlier and less thorough way of following them up, moved 102 barriers by 4 kJ/mol (6%) on average, 13 of them by over 10, and by at most 26. Converging and vibrating the structures again in a triple-zeta basis on every atom moved 21 smaller cases' barriers by 1.2 kJ/mol (1.4%) on average, and by at most 4. The forces leave out the grid's response. Adding it, on a finer grid, moved 34 structures' free energies by 0.3 kJ/mol on average (0.4% of a typical barrier), and by at most 3.", "separate_reactants": {"about": "The zero of every level is the cluster alone at 1 mol/L, and the etchant together with its waters at 1 mol/L, each in the continuum. That leaves out the coming together of Cl⁻ and H₃O⁺ from a dilute bath, whose free energy is +22 kJ/mol by ωB97M-V at 1 mol/L, from three waters round each. The cluster's form has NH₃(Al) and OH(Al) in place of the named form's NH₂(Al) and OH₂(Al), since none was found that is clearly lower by ωB97M-V. Its metal has taken up no more water there, so the other levels include any that it then binds.", "cluster": {"centre": "Al2", "centre's_charge": 1.27, "centre's_neighbours": [{"atoms": "Al2–N1", "group": "NH₃, which leaves", "length_ang": 1.938, "bond_order": 0.41, "charge": -0.83, "hydrogen_bonds_accepted": 0}, {"atoms": "Al2–O3", "group": "OH", "length_ang": 1.726, "bond_order": 0.66, "charge": -0.99, "hydrogen_bonds_accepted": 0, "angle_from_the_leaving_atom": 103}, {"atoms": "Al2–Cl4", "group": "Cl", "length_ang": 2.162, "bond_order": 0.79, "charge": -0.48, "hydrogen_bonds_accepted": 0, "angle_from_the_leaving_atom": 106}, {"atoms": "Al2–Cl5", "group": "Cl", "length_ang": 2.162, "bond_order": 0.79, "charge": -0.48, "hydrogen_bonds_accepted": 0, "angle_from_the_leaving_atom": 106}], "highest_filled_eV": -10.647, "lowest_empty_eV": 0.465}, "etchant_with_its_waters": {"molecules": "Cl⁻ + H₃O⁺ + 2 H₂O", "highest_filled_eV": -9.665}}, "mechanism": "binding first: the metal takes a new group, beside its waters or in place of one, and the bond breaks afterwards", "lowest_path_found": [{"point": "the reactants' complex", "molecules": "AlH₉NO₃Cl₂⁺ + Cl⁻ + H₂O", "free_energy_at_25_C_kJ_per_mol": {"ωB97M-V": -48.8, "PBE0-D3(BJ)": -36.7, "r²SCAN-D4": -41.0, "LC-ωPBE-D3(BJ)": -44.1, "CCSD(T)": -47.7, "ωB97M-V in C-PCM": -59.8}, "energy_without_thermal_terms_by_ωB97M-V_kJ_per_mol": -110.6, "centre": "Al2", "centre's_charge": 1.21, "centre's_neighbours": [{"atoms": "Al2–N5", "group": "NH₃, which leaves", "length_ang": 2.004, "bond_order": 0.37, "charge": -0.81, "hydrogen_bonds_accepted": 0}, {"atoms": "Al2–O1", "group": "OH₂", "length_ang": 1.933, "bond_order": 0.37, "charge": -0.72, "hydrogen_bonds_accepted": 0, "angle_from_the_leaving_atom": 176}, {"atoms": "Al2–Cl3", "group": "Cl", "length_ang": 2.289, "bond_order": 0.64, "charge": -0.56, "hydrogen_bonds_accepted": 0, "angle_from_the_leaving_atom": 92}, {"atoms": "Al2–Cl4", "group": "Cl", "length_ang": 2.289, "bond_order": 0.64, "charge": -0.56, "hydrogen_bonds_accepted": 0, "angle_from_the_leaving_atom": 91}, {"atoms": "Al2–O8", "group": "OH₂", "length_ang": 1.994, "bond_order": 0.33, "charge": -0.71, "hydrogen_bonds_accepted": 0, "angle_from_the_leaving_atom": 87}, {"atoms": "Al2–O9", "group": "OH₂", "length_ang": 1.962, "bond_order": 0.34, "charge": -0.71, "hydrogen_bonds_accepted": 0, "angle_from_the_leaving_atom": 89}], "imaginary_modes_counted_as_real_per_cm": ["3i"]}, {"point": "saddle 1", "what": "Between the two ends of its descents, Al2–Cl6 forms.", "unstable_mode_per_cm": "72i", "that_mode_mostly_changes": ["Al2–Cl6"], "free_energy_at_25_C_kJ_per_mol": {"ωB97M-V": -5.0, "PBE0-D3(BJ)": 7.3, "r²SCAN-D4": 6.1, "LC-ωPBE-D3(BJ)": 0.7, "CCSD(T)": -3.8, "ωB97M-V in C-PCM": -15.4}, "energy_without_thermal_terms_by_ωB97M-V_kJ_per_mol": -71.1, "centre": "Al2", "centre's_charge": 1.16, "centre's_neighbours": [{"atoms": "Al2–N5", "group": "NH₃, which leaves", "length_ang": 1.989, "bond_order": 0.39, "charge": -0.81, "hydrogen_bonds_accepted": 0}, {"atoms": "Al2–O1", "group": "OH₂", "length_ang": 1.959, "bond_order": 0.34, "charge": -0.72, "hydrogen_bonds_accepted": 0, "angle_from_the_leaving_atom": 86}, {"atoms": "Al2–Cl3", "group": "Cl", "length_ang": 2.214, "bond_order": 0.71, "charge": -0.52, "hydrogen_bonds_accepted": 0, "angle_from_the_leaving_atom": 97}, {"atoms": "Al2–Cl4", "group": "Cl", "length_ang": 2.241, "bond_order": 0.69, "charge": -0.53, "hydrogen_bonds_accepted": 0, "angle_from_the_leaving_atom": 91}, {"atoms": "Al2–Cl6", "group": "Cl", "length_ang": 3.013, "bond_order": 0.22, "charge": -0.71, "hydrogen_bonds_accepted": 2, "angle_from_the_leaving_atom": 79}, {"atoms": "Al2–O9", "group": "OH₂", "length_ang": 1.911, "bond_order": 0.39, "charge": -0.73, "hydrogen_bonds_accepted": 0, "angle_from_the_leaving_atom": 165}]}, {"point": "intermediate 1", "what": "an intermediate with the bond whole, and a new group other than water on the metal", "molecules": "AlH₇NO₂Cl₃ + 2 H₂O", "free_energy_at_25_C_kJ_per_mol": {"ωB97M-V": -25.6, "PBE0-D3(BJ)": -10.7, "r²SCAN-D4": -11.9, "LC-ωPBE-D3(BJ)": -20.5, "CCSD(T)": -24.5, "ωB97M-V in C-PCM": -39.1}, "energy_without_thermal_terms_by_ωB97M-V_kJ_per_mol": -87.9, "centre": "Al2", "centre's_charge": 1.1, "centre's_neighbours": [{"atoms": "Al2–N5", "group": "NH₃, which leaves", "length_ang": 2.007, "bond_order": 0.37, "charge": -0.8, "hydrogen_bonds_accepted": 0}, {"atoms": "Al2–O1", "group": "OH₂", "length_ang": 1.965, "bond_order": 0.34, "charge": -0.71, "hydrogen_bonds_accepted": 0, "angle_from_the_leaving_atom": 90}, {"atoms": "Al2–Cl3", "group": "Cl", "length_ang": 2.343, "bond_order": 0.58, "charge": -0.6, "hydrogen_bonds_accepted": 0, "angle_from_the_leaving_atom": 89}, {"atoms": "Al2–Cl4", "group": "Cl", "length_ang": 2.294, "bond_order": 0.63, "charge": -0.56, "hydrogen_bonds_accepted": 0, "angle_from_the_leaving_atom": 92}, {"atoms": "Al2–Cl6", "group": "Cl", "length_ang": 2.383, "bond_order": 0.54, "charge": -0.58, "hydrogen_bonds_accepted": 1, "angle_from_the_leaving_atom": 88}, {"atoms": "Al2–O9", "group": "OH₂", "length_ang": 1.934, "bond_order": 0.36, "charge": -0.71, "hydrogen_bonds_accepted": 0, "angle_from_the_leaving_atom": 179}]}, {"point": "saddle 2", "what": "Between the two ends of its descents, Al2–N5 breaks and H10 moves from O1 to N5.", "unstable_mode_per_cm": "185i", "that_mode_mostly_changes": ["N5–H10", "Al2–N5"], "free_energy_at_25_C_kJ_per_mol": {"ωB97M-V": 35.0, "PBE0-D3(BJ)": 47.7, "r²SCAN-D4": 48.1, "LC-ωPBE-D3(BJ)": 41.0, "CCSD(T)": 36.0, "ωB97M-V in C-PCM": 24.1}, "energy_without_thermal_terms_by_ωB97M-V_kJ_per_mol": -19.8, "centre": "Al2", "centre's_charge": 1.06, "centre's_neighbours": [{"atoms": "Al2–N5", "group": "NH₃, which leaves", "length_ang": 2.869, "bond_order": 0.11, "charge": -0.83, "hydrogen_bonds_accepted": 1}, {"atoms": "Al2–O1", "group": "OH₂", "length_ang": 1.903, "bond_order": 0.36, "charge": -0.74, "hydrogen_bonds_accepted": 0, "angle_from_the_leaving_atom": 68}, {"atoms": "Al2–Cl3", "group": "Cl", "length_ang": 2.264, "bond_order": 0.67, "charge": -0.54, "hydrogen_bonds_accepted": 0, "angle_from_the_leaving_atom": 83}, {"atoms": "Al2–Cl4", "group": "Cl", "length_ang": 2.264, "bond_order": 0.67, "charge": -0.53, "hydrogen_bonds_accepted": 0, "angle_from_the_leaving_atom": 83}, {"atoms": "Al2–Cl6", "group": "Cl", "length_ang": 2.212, "bond_order": 0.72, "charge": -0.51, "hydrogen_bonds_accepted": 0, "angle_from_the_leaving_atom": 168}, {"atoms": "Al2–O7", "group": "OH₂", "length_ang": 1.971, "bond_order": 0.34, "charge": -0.72, "hydrogen_bonds_accepted": 0, "angle_from_the_leaving_atom": 79}], "other_changing_bonds": [{"atoms": "N5–H10", "length_ang": 1.976, "bond_order": 0.06}], "other_imaginary_modes_counted_as_real_per_cm": ["69i"]}, {"point": "the products' complex", "molecules": "AlHOCl₃⁻ + NH₄⁺ + 3 H₂O", "free_energy_at_25_C_kJ_per_mol": {"ωB97M-V": -23.9, "PBE0-D3(BJ)": -22.9, "r²SCAN-D4": -19.1, "LC-ωPBE-D3(BJ)": -25.0, "CCSD(T)": -28.3, "ωB97M-V in C-PCM": -33.0}, "energy_without_thermal_terms_by_ωB97M-V_kJ_per_mol": -77.4, "centre": "Al2", "centre's_charge": 1.09, "centre's_neighbours": [{"atoms": "Al2–N5", "group": "NH₄, which leaves", "length_ang": 4.687, "bond_order": 0, "charge": -0.62, "hydrogen_bonds_accepted": 0}, {"atoms": "Al2–O1", "group": "OH", "length_ang": 1.758, "bond_order": 0.55, "charge": -0.91, "hydrogen_bonds_accepted": 2}, {"atoms": "Al2–Cl3", "group": "Cl", "length_ang": 2.167, "bond_order": 0.76, "charge": -0.48, "hydrogen_bonds_accepted": 0}, {"atoms": "Al2–Cl4", "group": "Cl", "length_ang": 2.17, "bond_order": 0.77, "charge": -0.48, "hydrogen_bonds_accepted": 0}, {"atoms": "Al2–Cl6", "group": "Cl", "length_ang": 2.17, "bond_order": 0.77, "charge": -0.48, "hydrogen_bonds_accepted": 0}]}], "barrier": {"at_25_C_kJ_per_mol": {"ωB97M-V": 83.8, "PBE0-D3(BJ)": 84.4, "r²SCAN-D4": 89.0, "LC-ωPBE-D3(BJ)": 85.1, "CCSD(T)": 83.6, "ωB97M-V in C-PCM": 83.9}, "range_over_the_methods_kJ_per_mol": 5.4, "that_range_as_percent_of_ωB97M-V's_barrier": 6, "by_ωB97M-V_it_runs": "from the reactants' complex to saddle 2", "its_parts_by_ωB97M-V_kJ_per_mol": {"energy_in_a_vacuum": 120.8, "the_continuum": -30.0, "zero_point_energy": -6.5, "thermal_enthalpy": 1.6, "minus_T_times_entropy": -2.1}, "the_same_rise_by_the_structures'_B3LYP-D4_kJ_per_mol": 82.6}, "rates": [{"celsius": 25, "barrier_by_ωB97M-V_kJ_per_mol": 83.8, "log10_of_the_rate_per_second_with_1_mol_per_L_of_etchant_with_its_parts_together": {"ωB97M-V": -1.9, "PBE0-D3(BJ)": -2.0, "r²SCAN-D4": -2.8, "LC-ωPBE-D3(BJ)": -2.1, "CCSD(T)": -1.9, "ωB97M-V in C-PCM": -1.9}}, {"celsius": 80, "barrier_by_ωB97M-V_kJ_per_mol": 83.7, "log10_of_the_rate_per_second_with_1_mol_per_L_of_etchant_with_its_parts_together": {"ωB97M-V": 0.5, "PBE0-D3(BJ)": 0.4, "r²SCAN-D4": -0.3, "LC-ωPBE-D3(BJ)": 0.3, "CCSD(T)": 0.5, "ωB97M-V in C-PCM": 0.5}}], "net_reaction": {"about": "That bond's reaction with the neutral reagent, between separate molecules in the continuum with no explicit water, each at 1 mol/L but for water, which is pure. The form of [NH2][Al](<-[OH2])([Cl])[Cl] that is used has NH₃(Al) and OH(Al) in place of the named form's NH₂(Al) and OH₂(Al), since none was found that is clearly lower by ωB97M-V. Against eight measured equilibria, ωB97M-V's net reactions are 28 kJ/mol (109%) too favourable for the four in which HF replaces a borate's OH, and 6 (47%) off on average for the rest.", "smiles": "Cl + [NH2][Al](<-[OH2])([Cl])[Cl] >> N + [OH2]->[Al]([Cl])([Cl])[Cl]", "free_energy_at_25_C_kJ_per_mol": {"ωB97M-V": 6.9, "PBE0-D3(BJ)": 7.2, "r²SCAN-D4": 8.9, "LC-ωPBE-D3(BJ)": 10.8, "CCSD(T)": 6.0, "ωB97M-V in C-PCM": 15.6}, "energy_without_thermal_terms_by_ωB97M-V_kJ_per_mol": 5.4}, "starts_in_the_search": 10389, "series": ["AlCl₂(H₂O) bound to an element of group V, in which what changes is the group that leaves", "AlCl₂(H₂O)–NH₂ with each etchant"], "structures_ang": {"the separate cluster": ["N 1.136 0.168 0.560", "Al -0.646 -0.228 -0.090", "O -0.707 0.597 -1.605", "Cl -1.999 0.516 1.423", "Cl -0.759 -2.384 -0.210", "H 1.861 -0.151 -0.095", "H 1.346 -0.273 1.464", "H 1.283 1.177 0.685", "H -1.516 0.578 -2.133"], "the reactants' complex": ["O -1.190 -0.169 -1.286", "Al 0.637 0.295 -0.856", "Cl 1.393 -1.177 -2.438", "Cl 0.567 2.172 -2.164", "N 2.502 0.737 -0.272", "Cl -0.894 -0.410 2.976", "O -2.931 -0.610 0.604", "O 0.685 -1.190 0.473", "O -0.057 1.355 0.643", "H -1.867 -0.370 -0.559", "H 2.527 1.535 0.370", "H 3.102 0.984 -1.064", "H 2.959 -0.042 0.211", "H -1.305 -0.831 -1.986", "H -2.405 -0.616 1.439", "H -3.332 -1.492 0.551", "H 0.186 -1.098 1.331", "H 0.477 -2.072 0.122", "H -0.661 2.087 0.434", "H -0.395 0.912 1.470"], "saddle 1": ["O -0.488 1.438 0.216", "Al -0.744 -0.450 0.671", "Cl -2.910 -0.514 0.215", "Cl -0.221 -2.517 1.360", "N -0.896 0.171 2.553", "Cl 2.090 0.388 1.256", "O -0.609 1.409 -2.470", "O 2.407 -1.588 -1.126", "O -0.113 -0.888 -1.079", "H 0.452 1.628 0.449", "H -1.315 1.103 2.638", "H 0.027 0.220 2.998", "H -1.465 -0.465 3.120", "H -0.575 1.644 -0.753", "H -1.450 1.526 -2.940", "H 0.058 1.867 -3.006", "H 2.568 -1.039 -0.323", "H 2.579 -2.502 -0.848", "H 0.827 -1.247 -1.165", "H -0.223 -0.185 -1.765"], "intermediate 1": ["O -0.562 0.994 0.416", "Al -0.571 -0.948 0.714", "Cl -2.898 -0.697 0.840", "Cl -0.587 -3.226 0.980", "N -0.455 -0.659 2.697", "Cl 1.806 -0.816 0.640", "O 0.092 0.664 -2.876", "O 1.566 1.912 -0.907", "O -0.647 -1.206 -1.201", "H 0.177 1.449 -0.076", "H -1.261 -1.056 3.188", "H -0.424 0.335 2.940", "H 0.382 -1.087 3.101", "H -1.405 1.370 0.115", "H 0.605 0.326 -3.626", "H 0.719 1.207 -2.349", "H 2.128 1.230 -0.488", "H 1.993 2.767 -0.738", "H -0.342 -0.497 -1.856", "H -0.314 -2.062 -1.514"], "saddle 2": ["O -0.821 0.199 1.146", "Al -1.411 -0.499 -0.523", "Cl -3.343 -1.151 0.459", "Cl -1.484 -2.174 -2.044", "N -0.267 -2.533 1.144", "Cl -2.044 1.357 -1.547", "O 0.483 -0.373 -1.051", "O 0.876 2.153 1.388", "O 1.748 1.976 -1.207", "H -0.439 -0.609 1.559", "H 0.682 -2.761 0.839", "H -0.892 -3.184 0.664", "H -0.320 -2.773 2.138", "H 1.248 2.257 0.482", "H 0.684 -0.837 -1.880", "H 0.951 0.510 -1.094", "H 1.377 2.571 -1.879", "H 0.422 2.988 1.581", "H 2.699 1.928 -1.397", "H -0.147 0.955 1.221"], "the products' complex": ["O 0.497 0.165 -1.875", "Al 0.373 -1.570 -2.129", "Cl -0.004 -2.445 -0.183", "Cl -1.265 -2.044 -3.470", "N -1.645 -0.023 1.809", "Cl 2.216 -2.370 -2.949", "O -1.739 1.212 -0.702", "O 2.157 0.922 0.171", "O 1.050 0.168 2.545", "H -0.644 -0.006 2.129", "H -1.965 -0.993 1.724", "H -1.717 0.454 0.875", "H -2.235 0.464 2.492", "H 1.562 0.673 -0.579", "H -1.623 2.172 -0.642", "H -0.923 0.879 -1.154", "H 1.484 0.430 1.692", "H 2.252 1.885 0.111", "H 1.454 -0.681 2.783", "H 0.715 0.707 -2.649"]}, "run_times": ["search by a learned potential (OrbMol-v2) plus a model of solvation, 8 runs (9 to 20 atoms): 17 to 777 s each on 16 vCPUs (AMD EPYC, Intel Xeon).", "convergence of saddles, with the descents to their ends, by B3LYP-D4 in C-PCM water, in PySCF, 3 runs (20 atoms): 450 to 515 s each on 8 vCPUs (AMD EPYC, Intel Xeon).", "relaxation of the lowest candidates by B3LYP-D4 in C-PCM water, in PySCF, 3 runs (20 atoms): 281 to 465 s each on 8 vCPUs (AMD EPYC, Intel Xeon).", "vibrations by B3LYP-D4 in C-PCM water, in PySCF, 6 runs (20 atoms): 472 to 1,200 s each on 16 vCPUs (AMD EPYC).", "def2-TZVPD single points in PySCF, in four functionals in SMD water, and in ωB97M-V also in C-PCM and a vacuum, 11 runs (2 to 20 atoms): 9 to 658 s each on 4 vCPUs (AMD EPYC, Intel Xeon).", "search by a learned potential (OrbMol-v2) plus a model of solvation, 4 runs (2 to 9 atoms): 9 to 181 s each on 4 vCPUs (AMD EPYC).", "relaxation of the lowest candidates by B3LYP-D4 in C-PCM water, in PySCF, 5 runs (2 to 11 atoms): 16 to 324 s each on 4 vCPUs (AMD EPYC, Intel Xeon).", "vibrations by B3LYP-D4 in C-PCM water, in PySCF, 5 runs (2 to 11 atoms): 7 to 170 s each on 4 vCPUs (AMD EPYC)."]}